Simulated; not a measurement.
{"formula": "MnNpF6", "space_group": "Fm-3m", "property": "magnetic ordering temperature, exchange couplings and magnons", "method": {"name": "r²SCAN+U (U = 1.7 eV on Mn and 1 eV on Np) fit to collinear orders' energies, with a classical Monte Carlo", "program": "The DFT code and UppASD 6.0.2", "known_error": "On oxides and fluorides with a U it was mostly too low, and came within a quarter of the measured ordering temperature for 7 of 9 in our first test but only 1 of 11 in a second, where it gave 0.1 to 2 times the measured one, and it was far too high for a ferromagnetic iodide."}, "notes": ["The couplings are from the energies of collinear orders, with the relaxed crystal held. 13 runs were made, in cells of up to 32 atoms. The k-meshes have 16 to 64 points.", "The Curie–Weiss temperature is much rougher than an ordering temperature, and can have the wrong sign where couplings compete.", "With a U the couplings and magnons may still be too strong. Classical spins order too low, which can hide that in the temperature.", "The remaining notes are on the crystal's structure and ground state.", "The ground state's moments on neptunium are the spins alone, without the orbital moments that spin–orbit coupling brings. The real moments on neptunium, and their order, may be quite different, or they may vanish.", "In our tests on five chlorides and bromides, the gap in r²SCAN with a U was up to 1.5 eV too narrow. We have tested no fluoride, whose gap may be several eV too narrow.", "r²SCAN+U can choose the wrong magnetic order, or give one to a crystal that really has none."], "caution": "Some of these results are doubtful; see the notes after them.", "values": {"curie_temperature_K": null}, "structure": {"cell": {"a": 8.553}, "sites": [["Mn", "4a", 0, 0, 0], ["Np", "4b", 0.5, 0.5, 0.5], ["F", "24e", 0.2454, 0, 0]], "relaxed_in": "r²SCAN+U (U = 1.7 eV on Mn and 1 eV on Np)", "starting_structure": "a calculated one from the Alexandria database"}, "ground_state": {"method": "r²SCAN+U", "program": "dft", "energy_above_hull_meV_per_atom": 31, "magnetic_order": "ferromagnetic"}, "notes_on_the_results": {"notes": ["Because of the f moments of Np, none of the figures below is given as a value.", "They are fitted to E = −Σ J e·e over pairs of unit vectors, so a positive J favours parallel spins. There are 6 couplings, out to 8.6 Å, which take in those of longer bonds. Of the couplings, 2 are too small to tell from none, and taken as none. The fit misses the energies by 0.09 meV per spin, where those energies span 30 meV per spin. The spins are Mn 5.0 and Np 3.0 μB, by the orders' net moments. Spin–orbit coupling is left out, and the functional describes the f moments of Np badly, so what follows may be far from the truth.", "The chief couplings in meV, each with the first atom's number of such neighbours: Mn–Np +5.07 (6 at 4.28 Å); Mn–Mn −0.05 (12 at 6.05 Å), +0.24 (6 at 8.55 Å); Np–Np −0.09 (12 at 6.05 Å).", "All of one atom's couplings add up to: Mn +31.2, Np +29.3 meV.", "In the model this order is stable against every small turn, so no spiral, canting or other order lies lower.", "In a classical Monte Carlo (UppASD) it orders at 86 K, against 117 K in mean field. The Curie–Weiss temperature is +105 K for these classical spins.", "Magnons, by UppASD's linear spin-wave theory without anisotropy: their band is 32 meV wide, and the stiffness D of ħω = Dq² is 48 meV Å². That is an exchange stiffness A of 0.98 pJ/m.", "With the same couplings, quantum spins that all had one S would have mean-field and Curie–Weiss temperatures (S + 1)/S times as large as these classical ones. But the model's moments differ in size, and if the real spins do too, no such factor holds."]}, "run_times": {"this_property": ["r²SCAN+U single point, 12 runs (spin-polarised): from 10 s (8 atoms, 4×4×4 k-mesh) to 2.4 min (32 atoms, 16 k-points) on 4 vCPUs (Intel Xeon), summing to 8.6 min.", "r²SCAN+U single point (32 atoms, 16 k-points, spin-polarised): 38 s on 16 vCPUs (Intel Xeon).", "UppASD, classical Heisenberg Monte Carlo temperature scan with the model's ground state and spin waves (2 spins and 21 couplings per cell, supercells of some thousands of spins): 16 s on 16 vCPUs (Intel Xeon).", "Together these used 49 vCPU-minutes."]}}